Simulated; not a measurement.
{"formula": "Na2WS4", "space_group": "I-42m", "property": "band gap", "method": {"name": "HSE06, without phonons or spin–orbit coupling, but for the values that name the coupling", "program": "dft", "known_error": "In our tests on 150 semiconductors to which it gave 1 to 4 eV, HSE06 missed the measured gap by 0.3 eV on average, and was up to about 1 eV too narrow in ionic ones."}, "notes": ["The change that spin–orbit coupling makes to the gap is from HSE06 made self-consistent with it.", "Coordinates of k are in the reciprocal axes of the conventional cell."], "caution": "The crystal's structure or ground state is in some doubt; see the notes after the results.", "values": {"band_gap_eV": 2.05, "gap_type": "direct", "valence_top_at": "zone-boundary point k = (0, 0, 1)", "conduction_bottom_at": "zone-boundary point k = (0, 0, 1)", "least_direct_gap_eV": 2.05, "band_gap_with_spin_orbit_eV": 2.05, "least_direct_gap_with_spin_orbit_eV": 2.05}, "structure": {"cell": {"a": 6.972, "c": 7.337}, "sites": [["Na", "4c", 0, 0.5, 0], ["W", "2a", 0, 0, 0], ["S", "8i", 0.1818, 0.1818, 0.1737]], "relaxed_in": "r²SCAN+rVV10", "starting_structure": "a calculated one from the Alexandria database"}, "ground_state": {"method": "r²SCAN+rVV10", "program": "dft", "energy_above_hull_meV_per_atom": 37, "band_gap_eV": 1.49, "band_gap_with_spin_orbit_eV": 1.48, "magnetic_order": "none"}, "notes_on_the_results": {"notes": ["The remaining notes are on the crystal's structure and ground state.", "The crystal's strongest bonds, judged by their lengths, formed layers before its relaxation, and now form a three-dimensional network.", "Another structure of this formula, one from our own calculations in space group P-42_1c, lies 20 meV per atom below the crystal."]}, "run_times": {"this_property": ["HSE06 single point with band energies, 2 runs (7 atoms): 10 s (3×3×3 k-mesh, bands at 1 k-point) and 36 s (5×5×5 k-mesh, bands at 3 k-points) on 16 vCPUs (Intel Xeon).", "HSE06+SOC single point with band energies (7 atoms, 3×3×3 k-mesh, bands at 1 k-point): 64 s on 16 vCPUs (Intel Xeon).", "Together these used 29 vCPU-minutes."]}}